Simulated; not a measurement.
{"formula": "LaSiP3", "space_group": "P2_1/c", "property": "point defect", "of": {"defect": "O on P's site", "site": ["P", "4e", 0.3213, 0.7099, 0.7429]}, "method": {"name": "r²SCAN supercell at one k-point, searched from several starting structures in PBEsol, corrected for its size, and set against HSE06's band edges", "program": "VASP 6.6.1, with our DFT code for the band edges and the permittivity, and pydefect 0.10.1 for the correction"}, "notes": ["O₂ is taken as no richer than at 1000 K and 1 bar, and all else is at 0 K."], "caution": "Some of these results are doubtful; see the notes after them.", "structure": {"cell": {"a": 4.359, "b": 12.88, "c": 7.904, "beta": 93.62}, "sites": [["La", "4e", 0.1724, 0.1876, 0.0402], ["Si", "4e", 0.4724, 0.5542, 0.82], ["P", "4e", 0.1601, 0.058, 0.4555], ["P", "4e", 0.3213, 0.7099, 0.7429], ["P", "4e", 0.3321, 0.526, 0.3986]], "relaxed_in": "r²SCAN", "starting_structure": "a calculated one from the Open Quantum Materials Database"}, "values": {"host_band_gap_eV": 1.27, "stable_charges": [1, -1], "further_charges_may_be_stable": true, "transition_levels": [{"charges": "+1/-1", "above_valence_band_eV": 1.17, "below_conduction_band_eV": 0.1}], "formation_energy_with_fermi_level_at_valence_band_top_eV": {"+1": 0.84, "-1": 3.19}, "formation_energy_with_fermi_level_in_mid_gap_eV": 1.48, "growth_for_these_energies": {"favours_the_defect": "most", "chemical_potentials_from_elements_at_0_K_eV": {"O": -4.53, "P": -0.34}, "in_equilibrium_with": ["solid LaP from the Materials Project", "solid SiP from the Materials Project", "solid La₂Si₂O₇ from the Materials Project"]}}, "ground_state": {"method": "r²SCAN", "program": "our DFT code", "energy_above_hull_meV_per_atom": 5, "magnetic_order": "none"}, "notes_on_the_results": {"notes": ["Charges from +1 to −1 were calculated, in a supercell of 80 atoms whose images lie 11.4 Å apart. There, at one mean-value k-point, away from Γ, VASP relaxed 13 defect structures with PBEsol, and then, with r²SCAN, the best at each charge that the defect held. A relaxation stops, often at its first step in the second functional, once it is predicted to gain under 4 meV more in the first or 8 meV in the second, and that gain is counted. One that runs out of steps may have up to 50 meV left. The size correction (after Kumagai and Oba) uses a static permittivity of 17.0 to 19.3 by axis. Of three sites it is on the one that is lowest at a charge of +1, by 0.68 and 1.06 eV in PBEsol. Its other charges were started only there, and on another site its levels may differ.", "Aligned by the mean electrostatic potential, HSE06's valence-band top lies 0.26 eV below r²SCAN's, and its conduction-band bottom 0.04 eV above r²SCAN's, whose gap is 0.97 eV with the supercell's settings. Unless it is said below, a deep level stays put while those edges move, so its depth changes by that edge's shift.", "The level (+1/−1) is where those two charges cross, but the charge 0 may be stable between them, since the search for a trapped electron found only one that has at most a quarter of its orbital on any one atom, and whose depth this method can't give. The charge of −1 may not be stable at all, since the state at a charge of 0 may lie lower.", "At a charge of +1, it has 1 Si at 1.65 Å, where P had 1 Si at 2.19 Å, and lies 1.0 Å off the site, and one P atom has moved 1.3 Å towards the defect's site. At a charge of −1, it has 1 Si at 1.74 Å, where P had 1 Si at 2.19 Å, and lies 1.2 Å off the site.", "Much of the conduction-band bottom lies on La, whose 4f levels r²SCAN misplaces, so the defect's levels are less sure than usual.", "These further numbers aren't settled. A state at a charge of 0 isn't counted, since a carrier might trap itself more deeply. If it is counted, then by r²SCAN's own states, at +1, 0 and −1, the metastable (+1/0) lies 0.08 eV below the conduction-band bottom. A carrier in a wide orbital is counted from its band edge there, and moves with it from r²SCAN to HSE06. The energy of an electron in a wide orbital depends on the cell. At its one k-point, the perfect crystal's lowest empty level lies 0.26 eV above the conduction-band bottom. At a charge of 0 the search for a trapped electron found one that is bound by 0.13 eV, but only 19% of it lies on its leading atom. The distortion that traps the electron costs 0.60 eV, so that its light would peak at 0.54 eV.", "The level (+1/−1) lies so near the conduction-band bottom that the charge −1 may not be stable. Only the nearest neighbours are listed, so longer bonds may be left out.", "The remaining notes are on the crystal's structure and ground state.", "The crystal lies 5 meV per atom above another structure of this formula, one from the Materials Project in space group Pna2_1.", "At its size, the gap in r²SCAN is typically 20 to 40% too narrow, by our tests, and can be under half the real one."], "on_the_method": {"known_error": "Twenty donors' levels were 0.15 eV from measured ones on average, but the seven deeper than 0.1 eV were 0.4 off and the worst 1.4; formation energies were 0.5 eV off for Schottky and Frenkel pairs, nearly all in halides, and a like calculation of neutral oxygen vacancies was 0.8 eV off."}}, "run_times": {"this_property": ["Our DFT code, r²SCAN single point (20 atoms, 24 k-points): 12 s on 4 vCPUs (AMD EPYC).", "Our DFT code, HSE06 single point with band energies (20 atoms, 54 k-points, bands at 5 k-points): 4.9 min on 32 vCPUs (AMD EPYC).", "Our DFT code, r²SCAN single point with band energies (20 atoms, 48 k-points, bands at 4 k-points): 16 s on 4 vCPUs (AMD EPYC).", "Our DFT code, r²SCAN DFPT Γ-point phonons, permittivity and Born charges with their ground state (20 atoms, 56 k-points, further k-points of its own for the field's response): 2.0 min on 16 vCPUs (AMD EPYC).", "pydefect, finite-size charge corrections, 15 runs: 2 to 5 s each on 4 vCPUs (AMD EPYC), summing to 43 s.", "Its runs, timed or not, include those on the perfect crystal, and any on an element, but not those behind its hull of competing phases."]}}